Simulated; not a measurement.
{"formula": "CuOF2", "space_group": "C2/m", "property": "orbital make-up of the electronic states", "method": {"name": "r²SCAN+rVV10, with Löwdin's projections of the states", "program": "our DFT code", "known_error": "In our tests on 61 crystals, our DFT code and VASP agreed within 0.05 eV on a centre and 1 point on a share nine times in ten, but another choice of orbitals often changes a share by 10 to 60% of itself, and typically moves a centre by 0.1 eV, or by 0.3 for an early metal's d and 0.7 for a metal's p."}, "notes": ["Our DFT code projects the states on free atoms' orbitals, made orthogonal by Löwdin's method, and our own script averages over energy, so counts and shares are approximate.", "A shell's centre is the mean energy of the middle 80% of its filled states, over all its element's atoms, and its marks are the means around their 10% and 90% points. Its count includes its share of the bonds, so a formally empty shell has one too.", "What a shell has below the lowest energy that is counted, as in the 2s bands of N, O and F, is left out, so its count can be short.", "Energies are from the valence-band top, and states are counted down to −12 eV. A shell may have gaps between its marks, so its centre is a mean and needn't be a level. Weight in a distant band can pull a mark far out, and the centre too.", "The shares of the highest filled and the lowest empty state are means over any states that are degenerate with them. Those within 0.3 eV can differ, since a flatter band nearby can outweigh that state.", "The rest of the states lies in shells that aren't named, such as most elements' outer s, or in no orbital, as between the atoms. Most metals' empty p shells aren't projected on, so their neighbours' counts and shares take in part of that weight.", "The remaining notes are on the crystal's structure and ground state.", "Without a U, the gap in r²SCAN+rVV10 of a compound with moments on an open d shell can be several times too narrow.", "r²SCAN+rVV10 can choose the wrong magnetic order, or give one to a crystal that really has none."], "caution": "The crystal's structure or ground state is in some doubt; see the notes after the results.", "structure": {"cell": {"a": 6.237, "b": 2.897, "c": 11.504, "beta": 106.7}, "sites": [["Cu", "4i", 0.1973, 0, 0.3273], ["O", "4i", 0.0384, 0, 0.9576], ["F", "4i", 0.2127, 0, 0.7562], ["F", "4i", 0.3982, 0, 0.591]], "relaxed_in": "r²SCAN+rVV10", "starting_structure": "a calculated one from the Alexandria database"}, "values": {"filled_shells": {"Cu 3d": {"electrons_per_atom": 9.1, "centre_eV": -2.18, "lower_mark_eV": -5.4, "upper_mark_eV": -0.9}, "O 2p": {"electrons_per_atom": 3.7, "centre_eV": -4.73, "lower_mark_eV": -7.4, "upper_mark_eV": -0.2}, "F 2p": {"electrons_per_atom": 5.7, "centre_eV": -4.48, "lower_mark_eV": -6.2, "upper_mark_eV": -1.9}}, "shares_within_0.3_eV_of_the_valence_band_top_percent": {"O 2p": 97, "Cu 3d": 1, "F 2p": 1}, "shares_within_0.3_eV_of_the_conduction_band_bottom_percent": {"Cu 3d": 74, "F 2p": 24, "the rest": 2}, "shares_of_the_highest_filled_state_percent": {"O 2p": 98, "Cu 3d": 1, "F 2p": 1}, "shares_of_the_lowest_empty_state_percent": {"Cu 3d": 76, "F 2p": 22, "the rest": 3}}, "ground_state": {"method": "r²SCAN+rVV10", "program": "our DFT code", "energy_above_hull_meV_per_atom": 63, "magnetic_order": "antiferromagnetic"}, "notes_on_the_results": {"notes": ["The remaining notes are on the crystal's structure and ground state.", "The crystal's relaxation moved far from the starting structure.", "In its magnetic order, a distortion strains the crystal by up to 0.3% and shifts atoms by up to 0.02 Å, which is averaged out in the structure that is given."]}, "run_times": {"this_property": ["Our DFT code, r²SCAN+rVV10 single point with density of states (16 atoms, 120 k-points, 935-point k-mesh for the density of states, spin-polarised): 1.8 min on 16 vCPUs (AMD EPYC)."]}}